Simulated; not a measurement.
{"reaction": "Ru(acac)2(cod) → Ru(acac)(cod) + acac", "what": "Loss of acac from bis(acetylacetonato)(1,5-cyclooctadiene)ruthenium as a radical, in the gas", "ligands": {"acac": "acetylacetonato", "cod": "1,5-cyclooctadiene"}, "about": "Each species is calculated as one uncharged molecule in vacuum, in its lowest form found, whatever its form in a real solid, liquid or vapour. Molecules are chosen to fill series, and some have never been made.", "method": {"program": "The DFT code, in Gaussian basis sets, with all electrons and scalar relativity (X2C).", "structures": "Shapes, conformers and spins were searched with the learned potential OrbMol-v2. The lowest few of each spin were then relaxed in PBE0-D3(BJ), which also gave the harmonic vibrations. That used x2c-TZVPPall on C and H, and the energies' basis on other atoms.", "energies": "Single points on those structures, each with a search for lower electronic states, in x2c-TZVPPall (quadruple zeta from K on) with added diffuse functions, and with no counterpoise correction. Open shells are unrestricted, and so is a singlet where that lowers it. Each species has the spin that is lowest in ωB97M-V, which is the main method. ωB97M(2) is a double hybrid. Its second-order term can fail badly for a partly filled d shell, above all in the first row.", "thermal_terms": "An ideal gas at 1 bar, of rigid rotors with PBE0-D3(BJ)'s unscaled harmonic vibrations. The entropy of modes under about 100 cm⁻¹ is damped by Grimme's formula. Only one conformer counts, so entropies and free energies of floppy molecules are rough. All the methods share these terms, and the spin–orbit shift.", "charges_and_bond_orders": "Intrinsic charges and spin populations come from the DFT code's own form of intrinsic atomic orbitals, and bond orders are Wiberg–Mayer indices in similar orbitals.", "spin_orbit_coupling": "Its shift is that of self-consistent two-component PBE0, in a triple-zeta basis with spin–orbit core potentials on heavy atoms. A light degenerate radical has its first-order lowering instead, and a free F, Cl or Br atom has its hydride's shift plus that lowering (an atom's from the DFT code's built-in PBE atom)."}, "check_against_measurements": "This reaction counts as unchecked, as the check had too few cases like it. On 30 measured transition metals' bond enthalpies (nearly all to F, Cl or methyl, and none of them to Zr or Hf), ωB97M-V is off by a mean of 18 kJ/mol (4.8%), and passes the marks that were set beforehand.", "check_of_the_search": "Of 139 random reactions that were searched again, with 2.5 times the effort and other random starts, 0 of 263 species and 2 of 32 saddles came out over 4 kJ/mol lower. The largest fall in a barrier was 41 kJ/mol (13%). The reaction enthalpies moved by a mean of 0.1 kJ/mol (0.04%). That leaves out 1 whose repeat hadn't ended.", "products_less_reactants": {"enthalpy_at_298_K_kJ_per_mol": {"ωB97M-V": 291.3, "PBE0-D3(BJ)": 267.9, "r²SCAN-D4": 289.3, "ωB97M(2)": 315.3}, "agreement": "The 4 values agree on its sign. They span 47 kJ/mol, or 16% of ωB97M-V's.", "its_parts_kJ_per_mol": {"ωB97M-V electronic energy": 307.3, "spin–orbit shift": -0.1, "PBE0-D3(BJ) zero-point energy": -18.6, "heating to 298 K": 2.7}, "PBE0-D3(BJ)_entropy_at_298_K_J_per_mol_K": 239, "ωB97M-V_Gibbs_energy_at_1_bar_kJ_per_mol": {"298 K": 220, "500 K": 170, "700 K": 121}, "D3(BJ)_dispersion's_part_of_PBE0's_value_kJ_per_mol": 37.7}, "the_broken_bond_in_PBE0-D3(BJ)": {"ligand": "acac", "binds": "by 2 of its 2 possible donor atoms", "distances_Å": {"Ru–O": [2.059, 2.073]}, "sum_of_those_bonds'_orders": 0.77, "ligand's_intrinsic_charge_e": -0.48, "ligand's_Bader_charge_e": -0.62, "electronic_energy_to_part_the_unrelaxed_fragments_kJ_per_mol": 444, "their_relaxation_afterwards_kJ_per_mol": {"the rest": -102, "the ligand": -58}}, "ceilings_on_the_rate": {"method": "A rough ceiling, as no path was searched: the equilibrium constant, times the rate at which the two products would rejoin if every collision of hard spheres 5 Å across did so, and at most kT/h. A barrier to rejoining, a change of spin or the need to line up makes the real rate lower, perhaps by powers of ten. It's the forward rate alone, in the high-pressure limit, so a small molecule at a reactor's pressure can be far slower, and a surface far faster. The rates aren't checked against measurements, and an error of 10 kJ/mol changes one 8-fold at 300 °C. The methods share their entropies, whose error can be tenfold too, and isn't in the spread.", "200 °C": {"log10_of_the_rate_per_s": {"ωB97M-V": -9.9, "PBE0-D3(BJ)": -7.3, "r²SCAN-D4": -9.6, "ωB97M(2)": -12.5}, "spread_across_methods_in_powers_of_ten": 5.2, "in_ωB97M-V": {"set_by": "the products' parting", "ΔH_kJ_per_mol": 290, "log10_of_the_prefactor_of_exp(−ΔH/RT)_per_s": 22.2}}, "300 °C": {"log10_of_the_rate_per_s": {"ωB97M-V": -4.2, "PBE0-D3(BJ)": -2.1, "r²SCAN-D4": -4.1, "ωB97M(2)": -6.4}, "spread_across_methods_in_powers_of_ten": 4.3, "in_ωB97M-V": {"set_by": "the products' parting", "ΔH_kJ_per_mol": 290, "log10_of_the_prefactor_of_exp(−ΔH/RT)_per_s": 22.2}}, "400 °C": {"log10_of_the_rate_per_s": {"ωB97M-V": -0.3, "PBE0-D3(BJ)": 1.5, "r²SCAN-D4": -0.1, "ωB97M(2)": -2.2}, "spread_across_methods_in_powers_of_ten": 3.7, "in_ωB97M-V": {"set_by": "the products' parting", "ΔH_kJ_per_mol": 289, "log10_of_the_prefactor_of_exp(−ΔH/RT)_per_s": 22.1}}}, "species": [{"species": "Ru(acac)2(cod)", "name": "bis(acetylacetonato)(1,5-cyclooctadiene)ruthenium", "formula": "C18H26O4Ru", "spin": "singlet", "spins_tried": ["singlet", "triplet", "quintet"], "starts_relaxed": {"by the learned potential": 62, "by DFT, until clearly higher": 6}, "in_PBE0-D3(BJ)": {"bonds_to_the_centre": [{"ligand": "acac", "count": 2, "binds": "by 2 of its 2 possible donor atoms", "distances_Å": {"Ru–O": [2.059, 2.071]}, "sum_of_those_bonds'_orders": 0.77, "ligand's_intrinsic_charge_e": -0.47}, {"ligand": "cod", "count": 1, "binds": "by 4 of its 4 possible donor atoms", "distances_Å": {"Ru–C": [2.165, 2.166, 2.168, 2.169]}, "sum_of_those_bonds'_orders": 1.92, "ligand's_intrinsic_charge_e": -0.08}], "angles_degrees": {"O–Ru–O": [80, 89, 90, 165], "O–Ru–cod": [98, 136]}, "centre's_charge_e": {"intrinsic": 1.03, "Bader": 1.27}, "dipole_moment_D": 0.87, "highest_filled_level_eV": -5.57, "orbital_gap_eV": 4.71, "zero_point_energy_kJ_per_mol": 1081.6, "entropy_at_298_K_J_per_mol_K": 667, "strongest_harmonic_infrared_bands_[cm⁻¹,km/mol]": [[1455, 181], [1524, 209], [1573, 577], [1651, 600], [1664, 406]], "atoms_Å": "Ru 0.000 0.000 0.000; C 2.221 3.646 0.763; C 1.841 2.344 0.118; O 0.797 1.809 0.575; C 2.646 1.833 -0.906; C 2.421 0.647 -1.605; C 3.413 0.229 -2.652; O 1.452 -0.153 -1.469; H 3.142 4.058 0.357; H 2.333 3.492 1.838; H 1.411 4.365 0.623; H 3.524 2.402 -1.174; H 2.893 0.057 -3.596; H 4.199 0.967 -2.799; H 3.862 -0.721 -2.353; C 2.814 -1.739 2.805; C 1.577 -1.051 2.305; O 1.501 -0.937 1.053; C 0.632 -0.596 3.231; C -0.565 0.054 2.923; C -1.446 0.511 4.050; O -1.023 0.315 1.775; H 2.838 -1.815 3.890; H 2.870 -2.739 2.371; H 3.691 -1.189 2.459; H 0.850 -0.753 4.277; H -2.451 0.107 3.912; H -1.065 0.211 5.024; H -1.528 1.599 4.016; C -3.036 -0.108 -0.526; C -2.684 -1.396 0.228; C -1.235 -1.780 0.096; C -0.536 -1.787 -1.101; C -1.157 -1.480 -2.447; C -1.024 -0.008 -2.857; C -1.001 0.932 -1.683; C -1.884 0.870 -0.616; H -3.871 0.382 -0.022; H -3.388 -0.339 -1.533; H -2.898 -1.257 1.288; H -3.322 -2.222 -0.112; H -0.832 -2.365 0.918; H 0.393 -2.344 -1.129; H -2.207 -1.778 -2.432; H -0.678 -2.105 -3.203; H -1.833 0.270 -3.543; H -0.093 0.124 -3.409; H -0.476 1.869 -1.846; H -1.964 1.748 0.013"}}, {"species": "Ru(acac)(cod)", "name": "(acetylacetonato)(1,5-cyclooctadiene)ruthenium", "formula": "C13H19O2Ru", "spin": "doublet", "⟨S²⟩_in_ωB97M-V": 0.755, "spins_tried": ["doublet", "quartet"], "starts_relaxed": {"by the learned potential": 54, "by DFT, until clearly higher": 3}, "in_PBE0-D3(BJ)": {"bonds_to_the_centre": [{"ligand": "acac", "count": 1, "binds": "by 2 of its 2 possible donor atoms", "distances_Å": {"Ru–O": [2.062, 2.062]}, "sum_of_those_bonds'_orders": 0.71, "ligand's_intrinsic_charge_e": -0.53}, {"ligand": "cod", "count": 1, "binds": "by 4 of its 4 possible donor atoms", "distances_Å": {"Ru–C": [2.098, 2.098, 2.108, 2.108]}, "sum_of_those_bonds'_orders": 2.24, "ligand's_intrinsic_charge_e": -0.3}], "angles_degrees": {"O–Ru–O": [89], "O–Ru–cod": [135]}, "centre's_charge_e": {"intrinsic": 0.83, "Bader": 0.96}, "centre's_intrinsic_spin_population": 1.06, "dipole_moment_D": 1.36, "highest_filled_level_eV": -5.46, "orbital_gap_eV": 3.65, "zero_point_energy_kJ_per_mol": 777.2, "entropy_at_298_K_J_per_mol_K": 533, "strongest_harmonic_infrared_bands_[cm⁻¹,km/mol]": [[1448, 134], [1575, 362], [1639, 599], [3015, 107], [3064, 128]], "atoms_Å": "Ru 0.000 0.000 0.000; C -2.319 3.399 1.386; C -2.021 2.031 0.847; O -0.789 1.763 0.721; C -3.086 1.179 0.537; C -2.985 -0.118 0.024; C -4.242 -0.892 -0.243; O -1.912 -0.731 -0.253; H -3.387 3.589 1.478; H -1.873 4.147 0.729; H -1.846 3.508 2.364; H -4.082 1.559 0.712; H -5.140 -0.333 0.010; H -4.219 -1.820 0.330; H -4.273 -1.169 -1.299; C 2.480 -0.778 1.486; C 2.205 -2.012 0.619; C 0.861 -1.923 -0.076; C 0.690 -1.420 -1.381; C 1.803 -0.857 -2.231; C 2.669 0.151 -1.467; C 1.874 0.878 -0.399; C 1.814 0.464 0.946; H 3.560 -0.622 1.608; H 2.087 -0.953 2.491; H 2.232 -2.909 1.241; H 2.994 -2.143 -0.125; H 0.103 -2.624 0.268; H -0.172 -1.789 -1.935; H 2.421 -1.662 -2.649; H 1.344 -0.357 -3.088; H 3.526 -0.347 -1.010; H 3.085 0.878 -2.166; H 1.698 1.937 -0.581; H 1.615 1.238 1.684"}}, {"species": "acac", "name": "the neutral radical of the acetylacetonato ligand", "formula": "C5H7O2", "smiles": "CC(=O)C=C(C)[O]", "spin": "doublet", "⟨S²⟩_in_ωB97M-V": 0.77}], "run_times": ["search over shapes, conformers and spins, with the learned potential OrbMol-v2, 3 runs (14 to 49 atoms): 49 to 1,014 s each on 4 vCPUs (AMD EPYC).", "PBE0-D3(BJ) relaxations and vibrations, in the DFT code (49 atoms): 1,456 s on 32 vCPUs (AMD EPYC).", "single points in four functionals, with PBE0's charges and bond orders, in the DFT code (49 atoms): 796 s on 32 vCPUs (AMD EPYC).", "PBE0-D3(BJ) relaxations and vibrations, in the DFT code (35 atoms): 1,750 s on 16 vCPUs (AMD EPYC).", "single points in four functionals, with PBE0's charges and bond orders, in the DFT code (35 atoms): 538 s on 16 vCPUs (AMD EPYC).", "PBE0-D3(BJ) relaxations and vibrations, in the DFT code (14 atoms): 62 s on 4 vCPUs (AMD EPYC).", "single points in four functionals, with PBE0's charges and bond orders, in the DFT code (14 atoms): 60 s on 4 vCPUs (AMD EPYC).", "PBE0 single points without and with spin–orbit coupling, in the DFT code, 2 runs (35 to 49 atoms): 149 to 266 s each on 16 vCPUs (AMD EPYC).", "PBE0 single points without and with spin–orbit coupling, in the DFT code (14 atoms): 97 s on 4 vCPUs (AMD EPYC).", "PBE0-D3(BJ) single points of the two unrelaxed fragments, in the DFT code (35 atoms): 38 s on 16 vCPUs (AMD EPYC)."]}